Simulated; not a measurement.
{"material": "amorphous Al₆₀Si₄₀ oxynitride with 50% N", "nominal_atomic_percent": {"Al": 25.42, "N": 28.81, "O": 28.81, "Si": 16.95}, "how_its_cells_were_made": "The learned potential PET-MAD-S 1.6 cooled 6 melts of about 98 atoms (starting temperature 3700 to 4200 K) at 81 to 92 K/ps, with its pressure corrected to DFT's, to 45% of their starting temperature, and then to 300 K in a few ps. VASP, in r²SCAN+rVV10 without spin, then relaxed each glass's atoms and volume at 0 K. Springs kept the hot anions from pairing. So fast a quench leaves more disorder than a real glass has, and the composition may really crystallise or unmix.", "cells": 6, "density": {"method": "The volume that VASP's r²SCAN+rVV10 gave after the learned potential's quench.", "known_error": "It was 4% from the measured density (root mean square) in 45 oxide glasses and dense films.", "g_per_cm3": 3.04}, "thermal_conductivity": {"method": "Calculated by the harmonic theory of Allen and Feldman, in r²SCAN+rVV10 without spin, by our plane-wave PAW DFT code. That relaxed each cell's atoms again at its volume, to 0.003 eV/Å, and found its force constants by perturbation theory, at 500 eV and Γ. They were interpolated to 4×4×4 wavevectors, with the long-ranged forces of the Born charges. A mode's diffusivity sums its couplings to the others by the heat flux, and we gave that sum's delta function a Gaussian's standard deviation of 1.7 meV, which is four spacings of the lower half of the modes. The modes have Bose–Einstein statistics, and the structure is frozen at every temperature. Anharmonicity, the long free paths of sound waves, any electrons' heat and a film's interfaces are left out.", "known_error": "It usually reads low, and it failed its check on films. For about 55 bulk oxide glasses at room temperature, it gave a median 0.8 of the measured value, and 0.65 to 1.1 for eight in ten. About a quarter of those were measured as diffusivities, which we multiplied by our own heat capacities. For 19 oxide and nitride films the median was 0.8 too, but that range was 0.5 to 1.6, and it predicted the changes between one laboratory's films no better than assuming none. In–Zn and In–Ga–Zn oxides read 0.45 to 0.75, and no oxide of Hf or Zr could be checked. Other temperatures are nearly unchecked, and the cold values can be much lower still, as Si₃N₄'s was at 100 K.", "numerical_tests": "In tests on three to fourteen oxide cells each, other k-points, a higher cutoff or HSE06 moved the value at 300 K by under 2%. Twice the atoms moved Al₂O₃'s by 2%, and SiO₂'s by −1 ± 8%. VASP's force constants, with our own sum, agreed within 3% in two cells.", "cautions": ["Some of these results are doubtful; see the notes after them."], "at_300_k_w_per_m_k": 1.37, "its_standard_error_over_the_cells": 0.02, "by_cell_at_300_k_w_per_m_k": {"1": 1.33, "2": 1.44, "3": 1.35, "4": 1.37, "5": 1.35, "6": 1.39}, "thermal_diffusivity_at_300_k_mm2_per_s": 0.609, "by_temperature_w_per_m_k": {"100 K": 0.519, "150 K": 0.829, "200 K": 1.07, "250 K": 1.24, "300 K": 1.37, "400 K": 1.54, "500 K": 1.64, "600 K": 1.71}, "notes_on_the_results": {"cautions": ["In cells 1, 2, 3, 4 and 5, halving or doubling the Gaussian changes the value at 100 K by 13 to 17%."]}}, "minimum_thermal_conductivity": {"method": "Cahill and Pohl's formula, for comparison, with the speeds of sound from Voigt's averages of VASP's r²SCAN+rVV10 elastic constants. For those a learned potential proposed how the ions follow a strain.", "known_error": "For about 75 oxides and nitrides, the value at 300 K was a median 1.0 times the measured one, and 0.7 to 1.6 for eight in ten. Such cells' Young's moduli average about a fifth under the measured ones, so the speeds are probably a tenth low.", "longitudinal_and_transverse_speeds_km_per_s": [8.72, 4.93], "at_300_k_w_per_m_k": 1.5, "at_high_temperature_w_per_m_k": 2.1}, "thermodynamics": {"method": "Our harmonic sums over the same r²SCAN+rVV10 modes of our DFT code, at constant volume.", "known_error": "They weren't checked against measurements. They leave out anharmonicity, expansion, the glass transition and the configurational entropy.", "heat_capacity_j_per_g_k": {"100 K": 0.196, "150 K": 0.361, "200 K": 0.51, "250 K": 0.637, "300 K": 0.741, "400 K": 0.892, "500 K": 0.988, "600 K": 1.05}, "vibrational_entropy_at_300_k_j_per_k_and_mole_of_atoms": 11.8, "zero_point_energy_mev_per_atom": 99.9}, "vibrations": {"method": "Our sums over the same harmonic r²SCAN+rVV10 modes and Allen–Feldman diffusivities of our DFT code, with the cells pooled. A participation ratio is 1 where all atoms share a mode's energy equally.", "known_error": "They weren't checked against measurements. In four cells of various glasses, VASP's wavenumbers agreed within about 5 cm⁻¹ (root mean square). So small a cell describes the lowest band poorly, and overstates a localised mode's participation ratio.", "columns": ["per cent of the modes", "their mean diffusivity in mm²/s", "per cent of the conductivity at 300 K", "their mean participation ratio at Γ", "per cent of the infrared intensity at Γ, by the Born charges of every cell"], "by_wavenumber_per_cm": {"0 to 100": [1.4, 2.099, 8.1, 0.24, 0.3], "100 to 200": [8.8, 0.872, 20.1, 0.45, 1.1], "200 to 300": [13.9, 0.707, 23.7, 0.47, 2.8], "300 to 400": [14.0, 0.656, 20.0, 0.48, 5.7], "400 to 500": [11.4, 0.552, 11.8, 0.47, 7.3], "500 to 600": [10.6, 0.434, 7.3, 0.41, 10.1], "600 to 700": [10.0, 0.31, 4.0, 0.35, 15.0], "700 to 800": [9.0, 0.224, 2.1, 0.25, 19.1], "800 to 900": [8.1, 0.226, 1.5, 0.22, 16.8], "900 to 1000": [6.2, 0.218, 0.8, 0.15, 10.6], "1000 to 1100": [4.6, 0.223, 0.5, 0.1, 8.1], "1100 to 1200": [1.7, 0.185, 0.1, 0.05, 3.2]}}, "dielectric_response": {"method": "Perturbation theory in r²SCAN+rVV10 by our DFT code, on a shifted 2×2×2 mesh, with the ions' part from the harmonic modes at Γ. One soft mode can dominate that part in a cell, so these are medians over every cell.", "known_error": "These weren't themselves checked against measurements. In 356 oxide cells both constants were a median 2% above those of a method in VASP, whose static constant erred by about 25% against measured oxides. That one was 1.6 to 1.8 times too high for five of nine films with much La or Zr, and only 0.4 to 0.6 of the four highest measured constants, those of Nb₂O₅, SrTa₂O₆, LaLuO₃ and a bismuth borate.", "electronic_dielectric_constant": 3.42, "static_dielectric_constant": 8.71, "mean_born_charges_e": {"Al": 2.76, "N": -2.31, "O": -1.97, "Si": 3.14}}, "run_times": ["r²SCAN+rVV10 relaxation, perturbation theory with a field and Allen–Feldman sums in our DFT code, 6 runs (97 to 99 atoms): 301 to 475 s each on 16 vCPUs (AMD EPYC, Intel Xeon)."]}